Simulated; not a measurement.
{"formula": "Sc2Au2Zn", "space_group": "P4/mbm", "property": "plasma frequency and Fermi velocity", "method": {"name": "r²SCAN", "program": "The DFT code and BoltzTraP2 26.3.1", "known_error": "In our tests on 28 metals, its plasma frequencies missed the measured ones by 13% in the median and were mostly too high, most of all in the magnets Fe and FeSn, at 1.7 and 2.6 times the measured."}, "notes": ["BoltzTraP2 interpolated the bands from 700 irreducible k-points. The sums over the Fermi surface are at 300 K, without spin–orbit coupling. The plasma frequency is Drude's, unscreened. All electrons are taken to have one mean free path λ, which isn't calculated. Correlations that make electrons heavier are left out."], "structure": {"cell": {"a": 7.441, "c": 3.505}, "sites": [["Sc", "4g", 0.166, 0.666, 0], ["Au", "4h", 0.3644, 0.8644, 0.5], ["Zn", "2b", 0, 0, 0.5]], "relaxed_in": "r²SCAN", "starting_structure": "a calculated one from the Alexandria database"}, "values": {"plasma_frequency_eV": 4.58, "rms_fermi_velocity_1e5_m_per_s": 4.51, "resistivity_times_mean_free_path_1e-16_ohm_m2": 11.5, "lowest_plasma_frequency_eV": 3.96, "highest_plasma_frequency_eV": 5.61, "resistivity_times_mean_free_path_along_best_axis_1e-16_ohm_m2": 7.03, "resistivity_times_mean_free_path_along_worst_axis_1e-16_ohm_m2": 16.8}, "ground_state": {"method": "r²SCAN", "program": "dft", "energy_above_hull_meV_per_atom": 73, "magnetic_order": "none"}, "notes_on_the_results": {"notes": ["The plasma frequency is 3.96 eV in the ab plane and 5.61 along c, with a root mean square of 4.58. On their own k-mesh, these sums have 0.77 states per eV and atom at the Fermi level.", "The resistivity times λ is 16.8 × 10⁻¹⁶ Ω m² in the ab plane and 7.03 along c, with a harmonic mean of 11.5."]}, "run_times": {"this_property": ["r²SCAN single point with band energies (10 atoms, 224 k-points, bands at 54 k-points): 16 s on 4 vCPUs (AMD EPYC).", "r²SCAN single point with band energies, 6 runs (10 atoms, 224 k-points): from 8 s (bands at 285 k-points) to 35 s (bands at 320 k-points) on 16 vCPUs, summing to 1.7 min.", "BoltzTraP2, band interpolation and Boltzmann transport, 4 runs (10 atoms): from 5 s (8 bands, 54 irreducible k-points) to 10 s (9 bands, 700 irreducible k-points) on 4 vCPUs (Intel Xeon), summing to 31 s.", "Together these used 31 vCPU-minutes."]}}